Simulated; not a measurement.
{"formula": "TiVInC", "space_group": "P-3m1", "property": "magnetic moments under pressure", "method": {"name": "r²SCAN, from cells of slightly less and more volume with the shape and atoms relaxed, at 0 K", "program": "dft", "known_error": "In our tests of r²SCAN on three strongly magnetic metals, the net moment's fall with pressure was within 12% of the measured one in two of them, but three times too small in YFe₂, and in 29 crystals whose d ln m/d ln V was 1 or more, another meta-GGA found no magnetic order in half, and typically differed by a factor of two in the rest."}, "caution": "Some of these results are doubtful; see the notes after them.", "values": {"log_moment_slope_with_log_volume": null, "hydrostatic_bulk_modulus_GPa": 145}, "structure": {"cell": {"a": 3.08, "c": 13.773}, "sites": [["Ti", "2d", "1/3", "2/3", 0.0818], ["V", "2d", "1/3", "2/3", 0.4268], ["In", "2d", "1/3", "2/3", 0.742], ["C", "1a", 0, 0, 0], ["C", "1b", 0, 0, 0.5]], "relaxed_in": "r²SCAN", "starting_structure": "a calculated one, made by putting other elements into a structure from the Materials Project or the Crystallography Open Database and relaxing it with the learned potential PET-OMat"}, "ground_state": {"method": "r²SCAN", "program": "dft", "energy_above_hull_meV_per_atom": 5, "magnetic_order": "antiferromagnetic", "kind_of_order_is_decided_in_this_method": false}, "notes_on_the_results": {"notes": ["With 2% less and more volume (steps of 0.02 in ln V), and the shape and atoms relaxed, in the same magnetic order, the pressure changes by +3.06 and −2.76 GPa, which is a bulk modulus of 145 GPa. Each 1% of volume changes a by 0.33% and c by 0.34%.", "The integral of the spin density's size, which is 0.09 μB per atom, changes by −11.31% when squeezed and by +6.46% when stretched. Those make no single slope, as where the spin state changes. The squeezed side alone gives a d ln m/d ln V of 5.66 and the stretched side 3.23, and neither counts as a result.", "The remaining notes are on the crystal's structure and ground state.", "The magnetic order is undecided, since the lowest states are too close to rank with confidence. DFT often gives a metal weak moments that the real one lacks, so this one's may not be real."]}, "run_times": {"this_property": ["r²SCAN relaxation in a fixed cell, 7 runs (16 atoms, 512 k-points, spin-polarised): from 23 s (3 steps) to 43 s (4 steps) on 16 vCPUs (AMD EPYC), summing to 3.8 min."]}}